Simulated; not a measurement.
{"material": "amorphous SiO₂/largely crystalline HfO₂ with an oxide layer of 75% Lu and 25% Zr", "family": "dipole layers between amorphous silica and largely crystalline hafnia", "design": {"dopant": "Lu", "codopant": "Zr", "share": 25}, "added_cations_1e14_per_cm2": {"Lu": 5.44, "Zr": 1.81}, "method": "Learned potentials made this structure. NEP89 quenched the two films, and PET-MAD relaxed them, and then, with every mass set to 25 u, melted the middle of the stack at 5000 K, held it at 3200 K for 4.5 ps, cooled it to 1400 K in 9 ps and then to 100 K, and relaxed it. r²SCAN at 500 eV (PAW, Γ point, dipole correction) then relaxed it for up to 12 steps, towards 0.12 eV/Å. Atoms tagged 0 stayed where the potentials put them, and those tagged 2 moved as one body. The undoped stacks' and crystalline oxides' values were calculated beforehand in the DFT code, with the same PAW files. A threshold shift is the vacuum step of a blank, which is the same stack with a layer of HfO₂, less this stack's.", "check_against_measurements": "This method missed its check: for six elements, differences between mean shifts were 0.32 V off, where 0.25 was allowed and predicting no change gives 0.44. That supports a large change's direction, and not its size. The other quantities are unchecked. No measured shift was compared for Lu. No measured shift was compared for Zr.", "limits": "There is no silicon channel, gate metal or fixed charge, and the layer was put at the interface by hand. The potentials have no explicit long-range electrostatics. PET-MAD's energies favour large dipoles more than r²SCAN's do, so it probably exaggerates differences between layers. The slab's free faces can set its gap. The melt's height is fixed by an assumed volume for each oxide, which the added thickness mostly repeats.", "note": "This is one small glass. Its step scatters from glass to glass by 0.6 to 1.2 V, depending on the layer, so only the mean of many is a prediction. A state's shares are as the DFT code divides it among the atoms, and another division would give other shares.", "zero_of_the_shifts": "The blank only adds HfO₂ to HfO₂, which should shift nothing, yet its vacuum step lies 0.26 ± 0.05 V from that of the stack with no layer, for an unknown cause. So the zero of these shifts is unsure by about that much, and those from the blank were mostly more negative than the measured ones. This layer's mean shift is negative from the blank and positive from the stack with no layer, so the calculation doesn't show which way it moves a threshold.", "threshold_shift_of_all_cells_V": {"mean": -0.255, "standard_error": 0.071, "cells": 127, "mean_from_the_stack_with_no_layer": 0.009}, "r2SCAN": {"vacuum_step_hafnia_less_silica_eV": -1.477, "slab_gap_eV": 4.283, "highest_filled_state_shares": {"O": 0.94, "Si": 0.03, "Hf": 0.0, "Lu": 0.03, "Zr": 0.0}, "lowest_empty_state_shares": {"O": 0.39, "Si": 0.0, "Hf": 0.6, "Lu": 0.01, "Zr": 0.0}, "threshold_shift_V": -0.213, "largest_force_left_eV_per_angstrom": 0.085, "dopants": {"Lu": {"effective_coordination_number": 5.5, "oxygen_bond_angstrom": 2.225, "share_of_its_oxygens_on_Si": 0.39, "share_of_its_oxygens_on_Hf": 0.71}, "Zr": {"effective_coordination_number": 4.82, "oxygen_bond_angstrom": 2.04, "share_of_its_oxygens_on_Si": 0.36, "share_of_its_oxygens_on_Hf": 0.64}}, "Si_O_Si_bridges": 40, "oxygens_on_one_Si": 16, "O_O_bonds": 0}, "structure_from_the_learned_potentials": {"cell_angstrom": [10.5, 10.5, 29.0], "elements": "O O O O O O O O O Si O O Si Si O Si Si Si O O O O O O O Si O O O O O Si O O O O O O O O O O Si Si Si O Si O O O Si O O O Si Si O O Si Si Si O Si O Si Si O O Si O Si Si O Hf O O O O O O O Hf Hf O O O Hf Hf O Hf O O O Hf Hf O Hf O O O Hf O O O O O O Hf O O O O Hf O O Hf O Hf Hf O O O O Hf O Hf O O O O O Hf O Hf Hf O Hf Hf O Hf O Hf O O O Lu O O O O Lu Lu Lu Lu O O O O O Lu O Zr Zr O O", "tags": "100100010010101110101101110110001101111000110010000000101110111110110000222121121221112121122211111112121211212221111122122112111222221221222122111111111111111111111", "positions_angstrom": [[0.886, 8.462, 14.503], [7.977, 2.748, 6.854], [0.426, 9.484, 7.436], [5.653, 7.698, 12.821], [2.584, 2.646, 5.727], [4.185, 0.449, 6.188], [9.515, 9.741, 5.25], [1.519, 5.282, 9.823], [2.039, 4.202, 7.753], [7.746, 1.691, 8.05], [3.172, 7.532, 15.367], [6.371, 1.012, 7.593], [3.192, 1.904, 9.143], [0.568, 9.525, 5.81], [5.217, 4.261, 10.965], [5.097, 4.382, 9.366], [0.924, 3.846, 10.408], [9.56, 9.828, 8.224], [6.654, 10.067, 10.194], [1.297, 8.131, 5.313], [8.598, 5.845, 10.238], [4.066, 0.621, 9.759], [8.597, 4.931, 5.613], [8.204, 8.877, 12.055], [7.6, 2.302, 9.529], [9.002, 5.099, 11.649], [0.085, 3.268, 6.225], [1.818, 3.654, 15.145], [4.133, 4.975, 15.038], [8.351, 9.051, 7.469], [9.152, 0.88, 8.054], [5.559, 10.349, 6.846], [9.428, 9.585, 16.508], [8.379, 5.992, 12.838], [2.138, 6.81, 7.488], [2.17, 2.727, 10.204], [9.343, 9.459, 9.786], [7.471, 9.627, 14.543], [0.083, 4.61, 11.679], [9.245, 4.48, 8.197], [2.243, 1.184, 7.879], [7.773, 6.522, 7.564], [0.808, 4.952, 15.123], [4.367, 8.454, 12.193], [9.147, 3.828, 6.688], [1.614, 5.299, 5.43], [7.667, 0.785, 14.547], [8.038, 7.598, 5.227], [1.598, 0.23, 5.477], [6.657, 4.666, 8.824], [1.607, 3.85, 6.235], [4.051, 5.562, 8.746], [10.165, 6.702, 6.593], [6.602, 9.758, 5.706], [8.742, 2.365, 10.671], [1.216, 6.734, 6.153], [4.356, 9.996, 12.688], [7.368, 1.412, 16.037], [5.092, 9.813, 9.653], [2.69, 1.112, 6.31], [3.466, 3.568, 14.955], [4.029, 2.795, 13.606], [8.168, 9.923, 10.848], [4.467, 8.601, 10.565], [2.147, 7.424, 14.094], [8.066, 5.465, 8.744], [4.382, 2.985, 8.766], [8.676, 0.911, 11.383], [8.619, 6.443, 6.191], [5.19, 9.317, 8.078], [2.451, 5.576, 8.501], [8.099, 9.102, 5.857], [5.614, 4.02, 21.956], [4.144, 7.521, 23.343], [2.849, 2.274, 23.718], [0.252, 3.507, 17.853], [5.291, 9.27, 23.768], [4.336, 6.251, 18.794], [3.716, 2.408, 19.348], [8.144, 4.022, 21.766], [1.319, 1.436, 19.268], [6.731, 5.77, 22.246], [1.48, 2.274, 22.243], [5.595, 3.974, 18.547], [9.231, 5.409, 19.552], [2.953, 7.78, 12.728], [1.481, 9.272, 22.241], [8.602, 7.468, 19.653], [0.042, 2.27, 23.77], [0.252, 10.317, 18.509], [8.957, 7.105, 15.164], [2.85, 9.275, 23.716], [2.848, 5.777, 23.717], [4.144, 0.521, 23.346], [7.464, 4.237, 19.334], [1.293, 9.272, 16.973], [3.708, 4.496, 19.589], [4.312, 9.257, 19.877], [3.822, 2.523, 16.169], [5.125, 10.424, 15.668], [3.126, 0.27, 19.743], [2.894, 7.522, 21.758], [1.545, 9.532, 19.952], [5.289, 5.77, 23.768], [2.459, 0.23, 14.757], [8.099, 5.774, 23.722], [7.093, 2.324, 20.068], [2.079, 2.445, 17.673], [0.364, 4.023, 21.956], [6.963, 9.045, 20.23], [0.365, 7.523, 21.955], [0.043, 9.272, 23.768], [9.395, 7.522, 23.348], [6.435, 0.212, 18.235], [4.992, 8.334, 17.368], [7.497, 7.775, 13.534], [7.352, 7.663, 18.137], [10.367, 7.782, 16.374], [4.143, 4.02, 23.346], [8.144, 0.522, 21.764], [10.237, 7.317, 18.316], [8.1, 2.274, 23.723], [8.146, 7.521, 21.764], [0.467, 10.455, 15.174], [1.804, 5.513, 20.101], [6.732, 2.273, 22.248], [3.354, 0.603, 17.747], [0.874, 5.906, 16.474], [9.171, 1.219, 18.43], [2.894, 0.523, 21.76], [5.616, 0.523, 21.956], [9.397, 0.521, 23.347], [0.366, 0.522, 21.952], [1.479, 5.774, 22.242], [5.476, 7.815, 19.311], [5.291, 2.271, 23.773], [6.732, 9.272, 22.246], [7.816, 0.412, 19.638], [5.618, 7.521, 21.955], [9.394, 4.022, 23.35], [8.1, 9.275, 23.721], [7.931, 5.295, 15.52], [2.892, 4.023, 21.762], [0.041, 5.773, 23.771], [0.676, 1.293, 16.616], [6.879, 9.27, 16.647], [8.21, 3.579, 11.69], [9.804, 4.328, 15.116], [6.528, 1.412, 13.523], [2.624, 4.38, 17.955], [5.324, 1.931, 17.642], [4.655, 6.348, 16.469], [3.386, 9.429, 16.462], [6.052, 3.452, 12.718], [6.881, 4.16, 14.452], [7.994, 4.236, 17.304], [9.333, 9.427, 19.61], [10.186, 2.791, 10.074], [1.382, 5.976, 13.984], [9.258, 2.457, 16.609], [6.768, 6.003, 20.122], [0.566, 5.341, 18.571], [4.358, 0.788, 14.102], [9.335, 1.036, 14.466], [6.507, 6.831, 15.454]]}, "structure_after_r2SCAN": {"cell_angstrom": [10.5, 10.5, 29.0], "elements": "O O O O O O O O O Si O O Si Si O Si Si Si O O O O O O O Si O O O O O Si O O O O O O O O O O Si Si Si O Si O O O Si O O O Si Si O O Si Si Si O Si O Si Si O O Si O Si Si O Hf O O O O O O O Hf Hf O O O Hf Hf O Hf O O O Hf Hf O Hf O O O Hf O O O O O O Hf O O O O Hf O O Hf O Hf Hf O O O O Hf O Hf O O O O O Hf O Hf Hf O Hf Hf O Hf O Hf O O O Lu O O O O Lu Lu Lu Lu O O O O O Lu O Zr Zr O O", "tags": "100100010010101110101101110110001101111000110010000000101110111110110000222121121221112121122211111112121211212221111122122112111222221221222122111111111111111111111", "positions_angstrom": [[1.012, 8.622, 14.332], [7.977, 2.748, 6.854], [0.426, 9.484, 7.436], [5.73, 7.681, 12.758], [2.584, 2.646, 5.727], [4.185, 0.449, 6.188], [9.515, 9.741, 5.25], [1.52, 5.275, 9.818], [2.039, 4.202, 7.753], [7.746, 1.691, 8.05], [3.28, 7.685, 15.237], [6.371, 1.012, 7.593], [3.207, 1.908, 9.14], [0.568, 9.525, 5.81], [5.22, 4.356, 10.948], [5.098, 4.404, 9.357], [0.946, 3.837, 10.406], [9.56, 9.828, 8.224], [6.697, 10.105, 10.138], [1.297, 8.131, 5.313], [8.61, 5.838, 10.243], [4.091, 0.63, 9.744], [8.597, 4.931, 5.613], [8.246, 8.808, 11.927], [7.61, 2.314, 9.522], [9.04, 5.08, 11.637], [0.085, 3.268, 6.225], [2.006, 3.853, 14.974], [4.32, 5.183, 14.672], [8.351, 9.051, 7.469], [9.152, 0.88, 8.054], [5.559, 10.349, 6.846], [9.602, 9.82, 16.296], [8.36, 5.907, 12.86], [2.138, 6.81, 7.488], [2.19, 2.717, 10.217], [9.395, 9.443, 9.767], [7.612, 9.788, 14.321], [0.115, 4.599, 11.682], [9.245, 4.48, 8.197], [2.243, 1.184, 7.879], [7.773, 6.522, 7.564], [0.959, 5.122, 14.916], [4.504, 8.496, 12.108], [9.147, 3.828, 6.688], [1.614, 5.299, 5.43], [7.881, 0.941, 14.299], [8.038, 7.598, 5.227], [1.598, 0.23, 5.477], [6.657, 4.666, 8.824], [1.607, 3.85, 6.235], [4.051, 5.562, 8.746], [10.165, 6.702, 6.593], [6.602, 9.758, 5.706], [8.763, 2.35, 10.65], [1.216, 6.734, 6.153], [4.63, 10.05, 12.55], [7.622, 1.508, 15.824], [5.132, 9.837, 9.629], [2.69, 1.112, 6.31], [3.64, 3.772, 14.709], [4.14, 2.914, 13.399], [8.198, 9.914, 10.79], [4.55, 8.584, 10.486], [2.264, 7.578, 13.956], [8.066, 5.465, 8.744], [4.388, 2.996, 8.772], [8.718, 0.889, 11.34], [8.619, 6.443, 6.191], [5.19, 9.317, 8.078], [2.451, 5.576, 8.501], [8.099, 9.102, 5.857], [5.893, 4.312, 21.714], [4.423, 7.813, 23.102], [3.128, 2.566, 23.477], [0.5, 3.751, 17.61], [5.57, 9.562, 23.527], [4.574, 6.523, 18.633], [4.01, 2.688, 19.088], [8.423, 4.314, 21.524], [1.592, 1.724, 19.049], [7.01, 6.062, 22.005], [1.759, 2.566, 22.002], [5.847, 4.296, 18.246], [9.469, 5.674, 19.312], [3.047, 7.933, 12.595], [1.76, 9.564, 21.999], [8.87, 7.753, 19.424], [0.321, 2.562, 23.528], [0.525, 10.574, 18.304], [9.084, 7.291, 14.995], [3.129, 9.567, 23.474], [3.127, 6.069, 23.476], [4.423, 0.812, 23.104], [7.701, 4.52, 19.101], [1.48, 9.516, 16.731], [3.932, 4.762, 19.353], [4.588, 9.541, 19.577], [4.035, 2.809, 15.968], [5.314, 10.69, 15.51], [3.413, 0.565, 19.503], [3.173, 7.814, 21.517], [1.833, 9.817, 19.719], [5.568, 6.062, 23.527], [2.679, 0.369, 14.522], [8.378, 6.065, 23.481], [7.345, 2.611, 19.835], [2.307, 2.711, 17.41], [0.643, 4.315, 21.715], [7.223, 9.322, 19.991], [0.644, 7.815, 21.714], [0.322, 9.564, 23.527], [9.674, 7.814, 23.107], [6.653, 0.514, 18.056], [5.264, 8.499, 17.078], [7.57, 7.847, 13.487], [7.659, 7.992, 17.89], [10.491, 8.016, 16.176], [4.422, 4.312, 23.105], [8.423, 0.814, 21.522], [10.527, 7.585, 18.132], [8.38, 2.566, 23.482], [8.425, 7.813, 21.523], [0.703, 10.652, 14.956], [2.054, 5.765, 19.862], [7.011, 2.564, 22.007], [3.55, 0.857, 17.499], [0.971, 6.104, 16.241], [9.435, 1.468, 18.219], [3.173, 0.815, 21.518], [5.895, 0.814, 21.715], [9.676, 0.813, 23.106], [0.644, 0.814, 21.711], [1.758, 6.066, 22.001], [5.753, 8.084, 19.033], [5.57, 2.563, 23.532], [7.011, 9.564, 22.004], [8.074, 0.694, 19.421], [5.897, 7.813, 21.714], [9.673, 4.314, 23.108], [8.379, 9.567, 23.48], [8.12, 5.384, 15.311], [3.171, 4.314, 21.52], [0.32, 6.064, 23.529], [0.912, 1.524, 16.377], [7.134, 9.632, 16.467], [8.253, 3.571, 11.667], [9.989, 4.444, 14.875], [6.701, 1.583, 13.329], [2.881, 4.675, 17.69], [5.578, 2.218, 17.374], [4.803, 6.456, 16.279], [3.61, 9.622, 16.289], [6.161, 3.676, 12.7], [6.985, 4.084, 14.566], [8.29, 4.417, 17.124], [9.604, 9.706, 19.41], [10.206, 2.791, 10.061], [1.514, 6.132, 13.77], [9.489, 2.642, 16.393], [7.037, 6.313, 19.87], [0.789, 5.587, 18.343], [4.568, 0.926, 13.879], [9.541, 1.182, 14.191], [6.656, 6.834, 15.258]]}, "run_times": ["melt and quench of 2 cells with the learned potential PET-MAD, 64 runs (165 atoms): 2,137 to 4,841 s each on 4 vCPUs (AMD EPYC, Intel Xeon).", "r²SCAN relaxation, 127 runs (165 atoms): 140 to 736 s each on 16 vCPUs (AMD EPYC, Intel Xeon).", "HSE06 single point, 4 runs (165 atoms): 404 to 910 s each on 16 vCPUs (AMD EPYC, Intel Xeon)."]}